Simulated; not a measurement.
{"series": "Core levels after adsorption of iPrOH on Si(100)", "what_changes": "how the surface is ended", "about": "These values are gathered from the members' own records, and the series may have further members that aren't given here. A pair of members is compared in the methods that have both. The methods disagree on it if two put it in opposite orders, each by more than any stated margin, and it's otherwise too close to tell if one is within that margin. Signs are counted likewise. A percentage is null where the mean size is within the margin. Agreement between methods doesn't show that they're right.", "quantities": [{"quantity": "O 1s binding energy from the clean face's vacuum level, in eV", "methods_and_checks": ["Plane-wave PAW DFT in VASP 6.6.1, as the difference of total energies with and without a core hole, corrected on a surface for the hole's periodic images. Each functional takes the same structure, which r²SCAN+rVV10 in our DFT code relaxed, mostly from a learned potential's proposal. Each element's binding energies are tied to one measured line, so the functionals' agreement on their size shows little, and it's their changes between members that test them. The runs have a frozen core, and on our test molecules r²SCAN's 2p shifts of Al, Si, P and S were on average 6 to 7% larger than all-electron PySCF's, by up to 0.6 eV, and some metals' were off by as large a share or more. A small shift whose initial- and final-state parts nearly cancel can be off by a larger one. A member with unlike atoms of an element gives the sort that its note names. Unless the quantity names an element, that atom can be of another element from one member to the next, as the one that binds comes first. Outside metals each face has its own zero, its vacuum level, so a change of binding energy between faces includes that of their potentials, and spectra wouldn't show it as it stands. Members can differ in their site and coverage, and their own records have the known errors."], "members": [{"member": "bare Si(100), with buckled dimers (p(2×2))", "note": "1s of O in iPrOH, bonded to H and C, and to Si of the surface", "r²SCAN": 539.74, "HSE06": 539.72, "PBEsol": 539.64}, {"member": "Si(100)-(2×1), with one OH and one H on each dimer, and every OH on the same side of the row", "note": "1s of O in iPrOH (which has no bond to the surface), bonded to H and C", "r²SCAN": 536.99, "HSE06": 536.99, "PBEsol": 537.03}], "agreement": {"margin": 0.1, "all methods": {"on_each_member's_sign": {"agree": 2, "disagree": 0}, "on_each_pair's_order": {"agree": 1, "disagree": 0}}, "HSE06 against r²SCAN": {"on_each_member's_sign": {"agree": 2, "disagree": 0}, "on_each_pair's_order": {"agree": 1, "disagree": 0}, "mean_difference": -0.01, "mean_absolute_difference_as_percent_of_the_mean_size": 0.0, "mean_absolute_difference_in_changes_between_members_as_percent_of_their_mean_size": 0.7}, "PBEsol against r²SCAN": {"on_each_member's_sign": {"agree": 2, "disagree": 0}, "on_each_pair's_order": {"agree": 1, "disagree": 0}, "mean_difference": -0.03, "mean_absolute_difference_as_percent_of_the_mean_size": 0.0, "mean_absolute_difference_in_changes_between_members_as_percent_of_their_mean_size": 5.1}}}, {"quantity": "shift from free iPrOH's O bonded to H and C, in eV", "methods_and_checks": ["Plane-wave PAW DFT in VASP 6.6.1, as the difference of total energies with and without a core hole, corrected on a surface for the hole's periodic images. Each functional takes the same structure, which r²SCAN+rVV10 in our DFT code relaxed, mostly from a learned potential's proposal. Each element's binding energies are tied to one measured line, so the functionals' agreement on their size shows little, and it's their changes between members that test them. The runs have a frozen core, and on our test molecules r²SCAN's 2p shifts of Al, Si, P and S were on average 6 to 7% larger than all-electron PySCF's, by up to 0.6 eV, and some metals' were off by as large a share or more. A small shift whose initial- and final-state parts nearly cancel can be off by a larger one. A member with unlike atoms of an element gives the sort that its note names. Unless the quantity names an element, that atom can be of another element from one member to the next, as the one that binds comes first. Outside metals each face has its own zero, its vacuum level, so a change of binding energy between faces includes that of their potentials, and spectra wouldn't show it as it stands. Members can differ in their site and coverage, and their own records have the known errors."], "members": [{"member": "bare Si(100), with buckled dimers (p(2×2))", "note": "1s of O in iPrOH, bonded to H and C, and to Si of the surface; counted from free iPrOH's O bonded to H and C", "r²SCAN": 1.24, "HSE06": 1.23, "PBEsol": 1.08}, {"member": "Si(100)-(2×1), with one OH and one H on each dimer, and every OH on the same side of the row", "note": "1s of O in iPrOH (which has no bond to the surface), bonded to H and C; counted from free iPrOH's O bonded to H and C", "r²SCAN": -1.5, "HSE06": -1.51, "PBEsol": -1.53}], "agreement": {"margin": 0.1, "all methods": {"on_each_member's_sign": {"agree": 2, "disagree": 0}, "on_each_pair's_order": {"agree": 1, "disagree": 0}}, "HSE06 against r²SCAN": {"on_each_member's_sign": {"agree": 2, "disagree": 0}, "on_each_pair's_order": {"agree": 1, "disagree": 0}, "mean_difference": -0.01, "mean_absolute_difference_as_percent_of_the_mean_size": 0.7, "mean_absolute_difference_in_changes_between_members_as_percent_of_their_mean_size": 0.0}, "PBEsol against r²SCAN": {"on_each_member's_sign": {"agree": 2, "disagree": 0}, "on_each_pair's_order": {"agree": 1, "disagree": 0}, "mean_difference": -0.095, "mean_absolute_difference_as_percent_of_the_mean_size": 6.9, "mean_absolute_difference_in_changes_between_members_as_percent_of_their_mean_size": 4.7}}}, {"quantity": "C 1s binding energy from the clean face's vacuum level, in eV", "methods_and_checks": ["Plane-wave PAW DFT in VASP 6.6.1, as the difference of total energies with and without a core hole, corrected on a surface for the hole's periodic images. Each functional takes the same structure, which r²SCAN+rVV10 in our DFT code relaxed, mostly from a learned potential's proposal. Each element's binding energies are tied to one measured line, so the functionals' agreement on their size shows little, and it's their changes between members that test them. The runs have a frozen core, and on our test molecules r²SCAN's 2p shifts of Al, Si, P and S were on average 6 to 7% larger than all-electron PySCF's, by up to 0.6 eV, and some metals' were off by as large a share or more. A small shift whose initial- and final-state parts nearly cancel can be off by a larger one. A member with unlike atoms of an element gives the sort that its note names. Unless the quantity names an element, that atom can be of another element from one member to the next, as the one that binds comes first. Outside metals each face has its own zero, its vacuum level, so a change of binding energy between faces includes that of their potentials, and spectra wouldn't show it as it stands. Members can differ in their site and coverage, and their own records have the known errors."], "members": [{"member": "bare Si(100), with buckled dimers (p(2×2))", "note": "1s of C in iPrOH, bonded to H, O and 2 C; its own record has a doubt. Its energy was slow to settle, probably as electrons drifted into a level that the hole pulls down, so every functional's value may include some or all of that transfer.", "HSE06": 292.52, "PBEsol": 292.29}, {"member": "Si(100)-(2×1), with one OH and one H on each dimer, and every OH on the same side of the row", "note": "1s of C in iPrOH (which has no bond to the surface), bonded to H, O and 2 C", "r²SCAN": 290.94, "HSE06": 291.0, "PBEsol": 290.94}]}, {"quantity": "shift from free iPrOH's C bonded to H, O and 2 C, in eV", "methods_and_checks": ["Plane-wave PAW DFT in VASP 6.6.1, as the difference of total energies with and without a core hole, corrected on a surface for the hole's periodic images. Each functional takes the same structure, which r²SCAN+rVV10 in our DFT code relaxed, mostly from a learned potential's proposal. Each element's binding energies are tied to one measured line, so the functionals' agreement on their size shows little, and it's their changes between members that test them. The runs have a frozen core, and on our test molecules r²SCAN's 2p shifts of Al, Si, P and S were on average 6 to 7% larger than all-electron PySCF's, by up to 0.6 eV, and some metals' were off by as large a share or more. A small shift whose initial- and final-state parts nearly cancel can be off by a larger one. A member with unlike atoms of an element gives the sort that its note names. Unless the quantity names an element, that atom can be of another element from one member to the next, as the one that binds comes first. Outside metals each face has its own zero, its vacuum level, so a change of binding energy between faces includes that of their potentials, and spectra wouldn't show it as it stands. Members can differ in their site and coverage, and their own records have the known errors."], "members": [{"member": "bare Si(100), with buckled dimers (p(2×2))", "note": "1s of C in iPrOH, bonded to H, O and 2 C; counted from free iPrOH's C bonded to H, O and 2 C; its own record has a doubt. Its energy was slow to settle, probably as electrons drifted into a level that the hole pulls down, so every functional's value may include some or all of that transfer.", "HSE06": 0.22, "PBEsol": -0.02}, {"member": "Si(100)-(2×1), with one OH and one H on each dimer, and every OH on the same side of the row", "note": "1s of C in iPrOH (which has no bond to the surface), bonded to H, O and 2 C; counted from free iPrOH's C bonded to H, O and 2 C", "r²SCAN": -1.31, "HSE06": -1.3, "PBEsol": -1.36}]}, {"quantity": "shift from free iPrOH's C bonded to 3 H and C, in eV", "methods_and_checks": ["Plane-wave PAW DFT in VASP 6.6.1, as the difference of total energies with and without a core hole, corrected on a surface for the hole's periodic images. Each functional takes the same structure, which r²SCAN+rVV10 in our DFT code relaxed, mostly from a learned potential's proposal. Each element's binding energies are tied to one measured line, so the functionals' agreement on their size shows little, and it's their changes between members that test them. The runs have a frozen core, and on our test molecules r²SCAN's 2p shifts of Al, Si, P and S were on average 6 to 7% larger than all-electron PySCF's, by up to 0.6 eV, and some metals' were off by as large a share or more. A small shift whose initial- and final-state parts nearly cancel can be off by a larger one. A member with unlike atoms of an element gives the sort that its note names. Unless the quantity names an element, that atom can be of another element from one member to the next, as the one that binds comes first. Outside metals each face has its own zero, its vacuum level, so a change of binding energy between faces includes that of their potentials, and spectra wouldn't show it as it stands. Members can differ in their site and coverage, and their own records have the known errors."], "members": [{"member": "bare Si(100), with buckled dimers (p(2×2))", "note": "1s of C in iPrOH, bonded to 3 H and C; counted from free iPrOH's C bonded to 3 H and C (the mean of 2 such atoms, at 290.64 eV in r²SCAN, which lie from 290.56 to 290.73)", "r²SCAN": -0.11, "HSE06": -0.12, "PBEsol": -0.23}, {"member": "Si(100)-(2×1), with one OH and one H on each dimer, and every OH on the same side of the row", "note": "1s of C in iPrOH (which has no bond to the surface), bonded to 3 H and C; counted from free iPrOH's C bonded to 3 H and C (the mean of 2 such atoms, at 290.64 eV in r²SCAN, which lie from 290.56 to 290.73)", "r²SCAN": -1.27, "HSE06": -1.27, "PBEsol": -1.31}], "agreement": {"margin": 0.1, "all methods": {"on_each_member's_sign": {"agree": 2, "disagree": 0}, "on_each_pair's_order": {"agree": 1, "disagree": 0}}, "HSE06 against r²SCAN": {"on_each_member's_sign": {"agree": 2, "disagree": 0}, "on_each_pair's_order": {"agree": 1, "disagree": 0}, "mean_difference": -0.005, "mean_absolute_difference_as_percent_of_the_mean_size": 0.7, "mean_absolute_difference_in_changes_between_members_as_percent_of_their_mean_size": 0.9}, "PBEsol against r²SCAN": {"on_each_member's_sign": {"agree": 2, "disagree": 0}, "on_each_pair's_order": {"agree": 1, "disagree": 0}, "mean_difference": -0.08, "mean_absolute_difference_as_percent_of_the_mean_size": 11.6, "mean_absolute_difference_in_changes_between_members_as_percent_of_their_mean_size": 6.9}}}]}